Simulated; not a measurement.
{"formula": "Sr2Cu4ZnGe3", "space_group": "P-4m2", "property": "relaxed structure and formation energy", "method": {"name": "r²SCAN", "program": "dft", "known_error": "On alloys and other crystals with few anions or none in our tests, it missed measured formation enthalpies by 0.05 eV per atom and volumes by 1.5% on average. Its competing phases and elements may have used any of our builds. Put on one zero, their energies agreed within 0.13 meV per atom in nine of ten, but about one magnetic run in fifty ended in another state."}, "notes": ["A learned potential took the relaxation's first steps, and DFT finished it. No distortion of lower symmetry was looked for, except any that an order of spins or orbitals brings, so the crystal may be unstable against one.", "The hull is built from a list of measured and predicted phases of these elements, in the same method. Most of those were relaxed by a learned potential and then loosely by DFT, which in a few left the potential's cell as it was.", "In our tests the cohesive energies of 22 transition metals missed by 0.4 eV per atom on average, and a compound carries its elements' errors in proportion.", "The states at the Fermi level are averaged over about 0.1 eV.", "A label such as Cu1 counts that element's sites, in the structure's order.", "The formation energy is relative to fcc Sr (ferromagnetic in r²SCAN, unlike the real metal; the moments lower that metal by about 8 meV per Sr atom), fcc Cu, hcp Zn and diamond Ge.", "Our list of phases has no other structure of this formula, so none was compared."], "values": {"formation_energy_eV_per_atom": -0.339, "energy_above_hull_meV_per_atom": 61, "cohesive_energy_eV_per_atom": 3.57, "band_gap_eV": 0.0, "states_at_fermi_level_per_eV_per_atom": 0.44, "unenhanced_sommerfeld_coefficient_mJ_per_K2_per_mol_of_atoms": 1.03, "density_g_per_cm3": 6.47, "volume_Å3_per_atom": 18.3, "magnetic_order": "none", "dimensions_of_bonding": 3, "is_polar": false, "nearest_neighbours_Å": {"Cu–Ge": 2.48, "Cu–Zn": 2.49, "Sr–Ge": 3.24}, "neighbours": {"Sr": "6 Ge (4 at 3.24 and 2 at 3.34 Å), 8 Cu (4 at 3.26 and 4 at 3.28 Å) and 2 Zn at 3.34 Å [1 more Ge at 3.75 Å]", "Cu1 and Cu2": "4 Ge at 2.48 Å, 4 Cu at 3.01 Å and 4 Sr at 3.26 Å", "Cu3": "3 Ge (1 at 2.48 and 2 at 2.49 Å), 2 Zn at 2.49 Å and 4 Sr at 3.28 Å", "Zn": "4 Cu at 2.49 Å, 4 Ge at 3.01 Å and 4 Sr at 3.34 Å", "Ge1": "4 Cu at 2.49 Å, 4 Zn at 3.01 Å and 4 Sr at 3.34 Å [distorted cuboctahedron]", "Ge2": "5 Cu at 2.48 Å and 4 Sr at 3.24 Å [1 more Sr at 3.75 Å]"}, "shortest_distances_of_other_pairs_Å": {"Ge–Ge": 3.95}, "lowest_mixture_of_other_formulas": [{"formula": "Sr2CuGe3", "space_group": "Fmmm", "share_of_atoms": 0.6, "formation_energy_eV_per_atom": -0.617, "structure_is_from": "Alexandria"}, {"formula": "Cu3Zn", "space_group": "Pm-3m", "share_of_atoms": 0.4, "formation_energy_eV_per_atom": -0.076, "structure_is_by_analogy": true}], "energy_above_that_mixture_meV_per_atom": 61}, "structure": {"cell": {"a": 4.26, "c": 10.084}, "sites": [["Sr", "2g", 0, 0.5, 0.245], ["Cu", "1a", 0, 0, 0], ["Cu", "1b", 0.5, 0.5, 0], ["Cu", "2g", 0, 0.5, 0.6272], ["Zn", "1c", 0.5, 0.5, 0.5], ["Ge", "1d", 0, 0, 0.5], ["Ge", "2g", 0, 0.5, 0.8732]], "relaxed_in": "r²SCAN", "before_relaxation": {"source": "a calculated one from the Alexandria database", "space_group": "P-4m2", "cell": {"a": 4.325, "c": 10.088}, "sites": [["Sr", "2g", 0, 0.5, 0.2444], ["Cu", "1a", 0, 0, 0], ["Cu", "1b", 0.5, 0.5, 0], ["Cu", "2g", 0, 0.5, 0.6282], ["Zn", "1c", 0.5, 0.5, 0.5], ["Ge", "1d", 0, 0, 0.5], ["Ge", "2g", 0, 0.5, 0.8737]]}}, "notes_on_the_results": {"notes": ["No lower state came from starting with parallel spins."]}, "run_times": {"relaxation_and_ground_state": ["The learned potential PET-MAD, first guess at the structure, which DFT may not use (10 atoms): 21 s on 4 vCPUs (AMD EPYC).", "r²SCAN single point, 5 runs (10 atoms): from 14 s (192 k-points, light settings) to 30 s (486 k-points) on 4 vCPUs (AMD EPYC), summing to 1.8 min.", "r²SCAN relaxation (10 atoms, 216 k-points, 4 steps): 12 s on 16 vCPUs (AMD EPYC).", "r²SCAN single point with band energies (10 atoms, 256 k-points, bands at 126 k-points): 17 s on 16 vCPUs (AMD EPYC).", "Together these used 16 vCPU-minutes."]}}